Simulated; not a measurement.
{"formula": "Na3La2PaSe6", "space_group": "C2/m", "property": "magnetic ground state among collinear orders", "method": {"name": "r²SCAN+rVV10", "program": "dft", "known_error": "On compounds of Ce, Yb and the actinides in our tests, it told rightly whether a magnet has a net moment or is an antiferromagnet in 29 of 41, and gave moments to 30 of 43 that have no magnetic order. Its competing phases and elements may have used any of our builds. Put on one zero, their energies agreed within 0.13 meV per atom in nine of ten, but about one magnetic run in fifty ended in another state."}, "notes": ["The moments are spins alone, and a site's is that within a sphere whose radius is about 0.4 of its atom's shortest bond.", "The values with spin–orbit coupling rest on a further run, with no atom moved and the spins started along c. All the others leave it out.", "Few compounds of Pa have been made, so a missing competing phase is likelier than usual.", "A partly filled 5f shell has several states in r²SCAN, and a calculation can end in one that is up to 0.1 eV per atom above the lowest, with another gap and another ranking of the magnetic orders.", "The moments on protactinium are the spins alone, without the orbital moment, which opposes the spin and is usually as large or larger. The real moments on protactinium, and their order, may be quite different, or they may vanish.", "r²SCAN puts the filled 5f levels of protactinium too high and the empty ones too low, which can close a gap.", "r²SCAN+rVV10 can give a metal moments that are too large, or that the real one lacks, and can choose the wrong order."], "caution": "Some of these results are doubtful; see the notes after them.", "structure": {"cell": {"a": 7.414, "b": 12.856, "c": 7.305, "beta": 109.81}, "sites": [["Na", "2a", 0, 0, 0], ["Na", "4g", 0, 0.3314, 0], ["La", "4h", 0, 0.1652, 0.5], ["Pa", "2d", 0, 0.5, 0.5], ["Se", "4i", 0.259, 0, 0.7433], ["Se", "8j", 0.2422, 0.3378, 0.7434]], "relaxed_in": "r²SCAN+rVV10", "starting_structure": "a calculated one from the Alexandria database"}, "values": {"magnetic_order": "antiferromagnetic", "kind_of_order_is_decided_in_this_method": false, "net_moment_μB_per_formula_unit": 0.0, "site_moments_μB": {"La": [0.05, -0.05], "Pa": [1.26, -1.26]}, "with_spin_orbit": {"sizes_of_spin_moments_μB": {"Pa": 1.12}}, "without_it_on_the_same_k_points": {"sizes_of_spin_moments_μB": {"Pa": 1.28}}, "list_of_orders": [{"order": "the ground state's order (spins opposed in all of the Pa–Pa pairs at 7.30 Å and none at 7.42 Å)", "energy_meV_per_magnetic_atom": -3.3}, {"order": "spins opposed in none of the Pa–Pa pairs at 7.30 Å and 2/3 at 7.42 Å", "energy_meV_per_magnetic_atom": -0.6}, {"order": "parallel spins", "energy_meV_per_magnetic_atom": 0}, {"order": "spins opposed in all of the Pa–Pa pairs at 7.30 Å and 2/3 at 7.42 Å", "energy_meV_per_magnetic_atom": 5.9}]}, "ground_state": {"method": "r²SCAN+rVV10", "program": "dft", "energy_above_hull_meV_per_atom": 29}, "notes_on_the_results": {"notes": ["By their coarse meshes of k-points, the list's energies can be several meV off.", "The magnetic order is undecided, since the lowest states are too close to rank with confidence. One of them has a net moment of 1.8 μB per formula unit, and the values are for another. Spins are opposed in all of the Pa–Pa pairs at 7.30 Å and in none at 7.42 Å. The spins form alternating (001) layers, 6.9 Å apart. With its spins parallel, the net moment is 1.83 μB per formula unit, which counts the spin outside the spheres too.", "This is the lowest state found from seven collinear starts. The list's distances and energies, per Pa, are from rougher runs with fewer k-points, on the structure relaxed from parallel spins. With the full k-points, and relaxed only where that promised a gain, this state lies 3.2 meV per Pa below parallel spins. Relaxing this order promised next to no gain, so its structure is the one to which the parallel start relaxed. The list leaves out further states, from +5.1 up."]}}